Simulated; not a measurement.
{"formula": "Sr3SiO5", "space_group": "I4/mcm", "property": "spin–orbit splittings at the band edges", "method": {"name": "r²SCAN with spin–orbit coupling", "program": "dft", "known_error": "In our tests on 11 semiconductors with no atom heavier than tellurium, r²SCAN's split-off energies were typically 5% under the measured ones (in Carrier and Wei, arXiv:cond-mat/0403409), while its gaps are usually too narrow, and its spin splittings have had only one test against measurement (Sakano et al., arXiv:1205.3005)."}, "notes": ["The bands, and so the gap, were made self-consistent with spin–orbit coupling, with no atom moved.", "The crystal has an inversion, which with time reversal keeps every level twofold, so no band's spins are split.", "Coordinates of k are in the reciprocal axes of the conventional cell.", "The remaining notes are on the crystal's structure and ground state.", "The gap in r²SCAN is typically 20 to 30% too narrow, by our tests."], "structure": {"cell": {"a": 6.868, "c": 10.816}, "sites": [["Sr", "4a", 0, 0, 0.25], ["Sr", "8h", 0.1817, 0.6817, 0], ["Si", "4b", 0, 0.5, 0.25], ["O", "4c", 0, 0, 0], ["O", "16l", 0.1331, 0.6331, 0.3421]], "relaxed_in": "r²SCAN", "starting_structure": "a calculated one from the Materials Project"}, "values": {"r²SCAN_gap_without_the_coupling_eV": 4.65, "r²SCAN_gap_with_the_coupling_eV": 4.65, "valence_top_at": "zone-boundary point k = (0.5, 0.5, 0)", "conduction_bottom_at": "Γ", "valence_spin_splitting_meV": 0, "valence_spin_splitting_coefficient_α_eV_Å": 0, "conduction_spin_splitting_meV": 0, "conduction_spin_splitting_coefficient_α_eV_Å": 0}, "ground_state": {"method": "r²SCAN", "program": "dft", "energy_above_hull_meV_per_atom": 11, "magnetic_order": "none"}, "notes_on_the_results": {"notes": ["Without the coupling, neither edge is a threefold level that lies clear of the other bands, so no split-off energy is given.", "The remaining notes are on the crystal's structure and ground state.", "Another structure of this formula, a measured one (COD 4001112) in space group P4/ncc, lies 5 meV per atom below the crystal."]}, "run_times": {"this_property": ["r²SCAN+SOC single point with band energies (18 atoms, 75 k-points, with a search for the band edges over many further k-points): 20 s on 16 vCPUs (AMD EPYC)."]}}